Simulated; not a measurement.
{"formula": "Mn2CrTaO6", "space_group": "R3", "property": "lattice thermal conductivity", "of": {"temperature_K": 300}, "method": {"name": "the phonons' Boltzmann equation with three-phonon, four-phonon and isotope scattering but none by spins, and wave-like tunnelling between branches, on forces from r²SCAN+U", "program": "The DFT code, phono3py 4.13 and FourPhonon 1.3, with our own scripts for the force constants", "known_error": "In our test of r²SCAN near 300 K on 44 crystals that are bonded in three dimensions, it lay typically 13% above single crystals' measured values and 50% above polycrystals', and one in ten was off by a factor of 2. None of those was a metal or a magnet, or held hydrogen."}, "notes": ["The crystal is taken as perfectly ordered, and any mixing of its elements on one kind of site, as in a solid solution, would usually lower the conductivity, and greatly if their masses differ widely.", "The conductivity is a mean over directions, for the perfect lattice as it is at 0 K, whether or not that survives to this temperature.", "The force constants were fitted to the forces in 70 randomly displaced supercells, with Born charges found by perturbation theory with PBEsol+U, on the crystal as relaxed in that, with a U of 2.8 eV on Cr and 3.9 eV on Mn.", "The forces are those of the antiferromagnetic state that was calculated, at 0 K. Heat that the spins carry is left out, and so is their scattering of phonons. That scattering would lower the lattice's part, above all where the spins are disordered. In our test at 300 K, MnF₂, MnO and MnTe, and NiO and Fe₂O₃ with a U, came out at 0.7 to 1.4 times their measured conductivities, but Cr₂O₃ at 3.4 times.", "The strongest bonds set the cubic forces' share, which says little of a loosely held atom.", "The carriers' medians are weighted by the heat that each mode carries, and that of the free path needn't be the product of the other two. These medians follow whichever modes still carry the heat, so more scattering can raise them.", "Branches are counted from the lowest at each wavevector.", "The phonons' mesh has 1,089 wavevectors, and a listed mode's share of the heat is that of all its equivalent wavevectors together. The modes nearest Γ also stand for the longer waves that the mesh misses, so their shares, and those of the lowest frequencies, depend on the mesh.", "Tunnelling between branches is in the conductivity, and is left out of the shares of the heat and of the medians.", "An element's sites are numbered in the order in which the structure lists them.", "The heat capacity and the diffusivity too are the vibrations' alone.", "Wavevectors q are in the reciprocal axes of the conventional cell.", "The values leave out spin–orbit coupling.", "The remaining notes are on the crystal's structure and ground state.", "In our tests on oxides, the gap in r²SCAN with a U missed measured ones by 0.5 eV on average, and was about as often too wide as too narrow.", "r²SCAN+U can choose the wrong magnetic order, or give one to a crystal that really has none."], "structure": {"cell": {"a": 5.252, "c": 13.742}, "sites": [["Mn", "3a", 0, 0, 0], ["Mn", "3a", 0, 0, 0.493], ["Cr", "3a", 0, 0, 0.7157], ["Ta", "3a", 0, 0, 0.2176], ["O", "9b", 0.0571, 0.3426, 0.2915], ["O", "9b", 0.0588, 0.7135, 0.7915]], "relaxed_in": "r²SCAN+U (U = 1.7 eV on Mn and 1 eV on Cr)", "starting_structure": "a calculated one from the Alexandria database"}, "values": {"conductivity_W_per_m_K": 6.0, "conductivity_by_axis_W_per_m_K": {"a": 6.0, "b": 6.0, "c": 6.1}, "isotopically_pure_conductivity_W_per_m_K": 6.0, "conductivity_in_100_nm_grains_W_per_m_K": 3.3, "frequency_below_which_heat_is_carried_in_100_nm_grains_cm-1": {"50%": 71, "90%": 236}, "percent_of_heat_by_the_lowest_three_branches_in_100_nm_grains": 74, "lattice_thermal_diffusivity_mm2_per_s": 2.0, "isochoric_heat_capacity_MJ_per_m3_K": 2.95, "heat_carriers": {"median_free_path_nm": 80, "median_speed_km_per_s": 3.4, "median_lifetime_ps": 18, "percent_of_heat_capacity_that_carries_half_the_heat": 0.26}, "frequency_below_which_heat_is_carried_cm-1": {"50%": 51, "90%": 163}, "percent_of_heat_by_frequency_cm-1": {"0 to 25": 6, "25 to 50": 39, "50 to 75": 26, "75 to 100": 14, "100 to 125": 2, "125 to 150": 2, "150 to 175": 2, "175 to 200": 3, "200 to 225": 1, "225 to 250": 1, "over 250": 5}, "percent_of_heat_by_branch": {"1": 28, "2": 24, "3": 34, "4": 2, "5": 1, "6": 1, "7 to 30": 10}, "modes_that_carry_the_most_heat": [{"branch": 3, "at": "q = (1/11, 0, 0)", "equivalent_wavevectors": 6, "frequency_cm-1": 47, "speed_km_per_s": 7.0, "lifetime_ps": 47, "percent_of_heat": 13.4}, {"branch": 3, "at": "q = (0, 0, 1/3)", "equivalent_wavevectors": 2, "frequency_cm-1": 51, "speed_km_per_s": 6.1, "lifetime_ps": 64, "percent_of_heat": 6.8}, {"branch": 1, "at": "q = (1/11, 0, 0)", "equivalent_wavevectors": 6, "frequency_cm-1": 25, "speed_km_per_s": 3.7, "lifetime_ps": 77, "percent_of_heat": 6.3}, {"branch": 2, "at": "q = (1/11, 0, 0)", "equivalent_wavevectors": 6, "frequency_cm-1": 26, "speed_km_per_s": 3.8, "lifetime_ps": 56, "percent_of_heat": 4.7}, {"branch": 1, "at": "q = (1/11, 0, 1/3)", "equivalent_wavevectors": 6, "frequency_cm-1": 36, "speed_km_per_s": 3.3, "lifetime_ps": 66, "percent_of_heat": 4.3}, {"branch": 3, "at": "q = (0, 1/11, 1/3)", "equivalent_wavevectors": 6, "frequency_cm-1": 71, "speed_km_per_s": 6.3, "lifetime_ps": 13, "percent_of_heat": 3.1}, {"branch": 3, "at": "q = (1/11, 1/11, 0)", "equivalent_wavevectors": 6, "frequency_cm-1": 80, "speed_km_per_s": 6.5, "lifetime_ps": 15, "percent_of_heat": 2.9}, {"branch": 3, "at": "q = (1/11, 0, 1/3)", "equivalent_wavevectors": 6, "frequency_cm-1": 69, "speed_km_per_s": 6.0, "lifetime_ps": 12, "percent_of_heat": 2.7}], "heat_capacity_weighted_anharmonic_linewidth_percent_of_frequency": 2.6, "cubic_forces_at_classical_thermal_displacements_percent_of_harmonic": 15, "four_phonon_percent_of_heat_carrying_phonons_scattering": 8, "tunnelling_percent_of_conductivity": 6}, "ground_state": {"method": "r²SCAN+U", "program": "dft", "energy_above_hull_meV_per_atom": 44, "magnetic_order": "antiferromagnetic"}, "notes_on_the_results": {"notes": ["The conductivity would be 9% higher without four-phonon scattering, and unchanged in the relaxation-time approximation.", "Our own correction for the longest sound waves, which phono3py's mesh samples poorly, gives 19% of the conductivity.", "The grains' walls are taken to scatter every phonon. The conductivity in grains includes 0.36 W/(m K) of tunnelling, which was calculated again with the walls' scattering added to the modes' widths.", "Tunnelling isn't calculated again for the mean values without four-phonon scattering and with one isotope of each element, but is held at 0.36 W/(m K).", "By the fitted force constants, the lowest optical mode at Γ is 116 cm⁻¹, moving the atoms mostly along c, with 84% of its kinetic energy on Mn (80% on Mn2) and 15% on Ta; and the lowest mode of the waves that double the cell, at q = (0, 1/2, 1), is 84 cm⁻¹, with 51% of its kinetic energy on Ta, 33% on Mn (21% on Mn1 and 12% on Mn2) and 12% on O. A mode can be low because its atoms are heavy, so these shares needn't show which atom is held most loosely.", "A separate calculation of its harmonic spectrum, by frozen waves, found no imaginary mode at its own wavevectors."]}, "run_times": {"this_property": ["Drawing of randomly displaced supercells: 3 s on 4 vCPUs (AMD EPYC).", "r²SCAN+U single point, 74 runs (spin-polarised): from 14 s (60 atoms, 6 k-points) to 60 s (100 atoms, 2×2×2 k-mesh) on 16 vCPUs, summing to 37 min.", "PBEsol+U single point (20 atoms, 49 k-points, spin-polarised): 15 s on 4 vCPUs (AMD EPYC).", "PBEsol+U single point (20 atoms, 196 k-points, spin-polarised): 10 s on 16 vCPUs (AMD EPYC).", "PBEsol+U relaxation (20 atoms, 49 k-points, spin-polarised, 6 steps): 14 s on 16 vCPUs (AMD EPYC).", "PBEsol+U single point with band energies, 4 runs (20 atoms, 196 k-points, spin-polarised): from 10 s (bands at 15 k-points) to 20 s (bands at 30 k-points) on 16 vCPUs, summing to 60 s.", "PBEsol+U DFPT permittivity and Born charges with their ground state (20 atoms, 75 k-points, further k-points of its own for the field's response, spin-polarised): 33 s on 16 vCPUs (AMD EPYC).", "phono3py and FourPhonon, phonon Boltzmann transport with three-phonon scattering and randomly sampled four-phonon processes, after a fit of force constants to given forces (10 atoms, 1,089 three-phonon q-points): 4.6 min on 16 vCPUs (AMD EPYC).", "Together these used 12 vCPU-hours."]}}